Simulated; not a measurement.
{"formula": "YScC", "space_group": "P2_1/m", "property": "Bader charges", "method": {"name": "r²SCAN+rVV10, with Bader's analysis of the density", "program": "our DFT code", "known_error": "In our tests on over 100 crystals, our DFT code's and VASP's mean charges of an element differed by 0.01 e in the median, and by about 0.3 e at most, in perchlorates, where our DFT code's match a calculation with all the electrons."}, "notes": ["A Bader charge is not an oxidation state: in a salt it's usually smaller, and in an alloy it also counts how the atoms share the space.", "Our own script averages the atoms' charges, and gives any maximum of the density on a bond between two like atoms of a non-metal or metalloid to those atoms.", "Electrons between the atoms, as in an electride, count as an atom's unless the density has a maximum there."], "caution": "The crystal's structure or ground state is in some doubt; see the notes after the results.", "structure": {"cell": {"a": 6.011, "b": 3.467, "c": 6.259, "beta": 110.09}, "sites": [["Y", "2e", 0.002, 0.25, 0.2703], ["Sc", "2e", 0.4917, 0.25, 0.7057], ["C", "2e", 0.7358, 0.25, 0.4949]], "relaxed_in": "r²SCAN+rVV10", "starting_structure": "a calculated one from the Alexandria database"}, "values": {"mean_charges_e": {"Y": 1.01, "Sc": 1.41, "C": -2.42}, "mean_basin_volumes_Å3": {"Y": 25.1, "Sc": 15.4, "C": 20.7}}, "ground_state": {"method": "r²SCAN+rVV10", "program": "our DFT code", "energy_above_hull_meV_per_atom": 32, "magnetic_order": "ferromagnetic", "kind_of_order_is_decided_in_this_method": false}, "notes_on_the_results": {"notes": ["The remaining notes are on the crystal's structure and ground state.", "Another structure of this formula, one from Alexandria in space group C2/m, lies 19 meV per atom below the crystal.", "The magnetic order is undecided, since no order with opposed spins was tried. DFT often gives a metal weak moments that the real one lacks, so this one's may not be real."]}, "run_times": {"this_property": ["Our DFT code, r²SCAN+rVV10 single point with Bader charges (6 atoms, 686 k-points, spin-polarised): 32 s on 16 vCPUs (AMD EPYC)."]}}